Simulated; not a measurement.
{"formula": "YFe11Si", "space_group": "C2/m", "property": "electric field gradients and quadrupole couplings", "method": {"name": "r²SCAN", "program": "dft", "known_error": "In our tests on 74 crystals, none a known magnet or with a U, 83 quadrupole couplings lay typically 10% from the measured ones, but small ones can be far off, and in four salts with nearly degenerate d orbitals Fe's Mössbauer splittings were mostly 1.6 to 3 times too large."}, "notes": ["The gradients are for atoms at rest. Vzz is the tensor's principal value of largest size. A site's number counts its element's sites in the structure's order.", "The gradients are those of the magnetic state, whose order, uneven filling of the orbitals or slight distortion can give a site a gradient or an asymmetry that the structure's symmetry forbids. Where it makes a site's atoms differ, the largest is given.", "The remaining notes are on the crystal's structure and ground state.", "r²SCAN puts the magnetic metals Cr, Fe and Co too low in energy beside many of their compounds, so one that has been made can seem unstable, most of all where that element is among its competing phases.", "r²SCAN can give a metal moments that are too large, or that the real one lacks, and can choose the wrong order."], "caution": "Some of these results are doubtful; see the notes after them.", "structure": {"cell": {"a": 4.788, "b": 11.878, "c": 6.473, "beta": 112.22}, "sites": [["Y", "2a", 0, 0, 0], ["Fe", "2d", 0, 0.5, 0.5], ["Fe", "4e", 0.25, 0.25, 0], ["Fe", "8j", 0.1143, 0.3868, 0.2263], ["Fe", "8j", 0.1825, 0.1794, 0.3591], ["Si", "2c", 0, 0, 0.5]], "relaxed_in": "r²SCAN", "starting_structure": "a calculated one from the Alexandria database"}, "values": {"sites": {"Y": {"Vzz_1e21_V_per_m2": 2.79, "asymmetry": 0.14}, "Fe1": {"Vzz_1e21_V_per_m2": 5.43, "asymmetry": 0.12, "Vzz_axis": "at 41° to its shortest bond (to Si)"}, "Fe2": {"Vzz_1e21_V_per_m2": 4.06, "asymmetry": 0.98}, "Fe3": {"Vzz_1e21_V_per_m2": -5.28, "asymmetry": 0.48, "Vzz_axis": "at 47° to its shortest bond (to Fe)"}, "Fe4": {"Vzz_1e21_V_per_m2": 2.19, "asymmetry": 0.83, "Vzz_axis": "at 76° to its shortest bond (to Fe)"}, "Si": {"Vzz_1e21_V_per_m2": -3.39, "asymmetry": 0.18}}}, "ground_state": {"method": "r²SCAN", "program": "dft", "energy_above_hull_meV_per_atom": 63, "magnetic_order": "ferromagnetic"}, "notes_on_the_results": {"notes": ["By Löwdin's projections, Fe1's d orbitals hold 6.86 electrons, and dxy + dx²−y² − (dxz + dyz)/2 − dz² is +0.10, with z along the axis of Vzz; Fe2's d orbitals hold 6.81 electrons, and dxy + dx²−y² − (dxz + dyz)/2 − dz² is +0.01, with z along the axis of Vzz; Fe3's d orbitals hold 6.76 electrons, and dxy + dx²−y² − (dxz + dyz)/2 − dz² is −0.08, with z along the axis of Vzz. These counts move charge from anions to cations, so they compare only between sites with like neighbours, and to about 0.03 electron. A positive imbalance makes Vzz more positive, but uneven p orbitals, which aren't counted, often outweigh it.", "At Y and Si, a coarser mesh of k-points may change the gradient by up to a quarter, or by 0.04 × 10²¹ V/m² where it is small.", "Where the asymmetry is near 1, Vzz's sign and axis say little."]}, "run_times": {"this_property": ["r²SCAN single point with electric field gradients, 2 runs (13 atoms, spin-polarised): 89 s (640 k-points) and 2.4 min (1,120 k-points) on 16 vCPUs (AMD EPYC).", "r²SCAN single point (13 atoms, 640 k-points, spin-polarised): 1.9 min on 16 vCPUs (AMD EPYC).", "Together these used 92 vCPU-minutes."]}}